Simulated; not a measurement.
{"material": "amorphous SiO₂/largely crystalline HfO₂ with an oxide layer of 50% B and 50% La", "family": "dipole layers between amorphous silica and largely crystalline hafnia", "design": {"dopant": "B", "codopant": "La", "share": 50}, "added_cations_1e14_per_cm2": {"B": 3.63, "La": 3.63}, "method": "Learned potentials made this structure. NEP89 quenched the two films, and PET-MAD relaxed them, and then, with every mass set to 25 u, melted the middle of the stack at 5000 K, held it at 3200 K for 4.5 ps, cooled it to 1400 K in 9 ps and then to 100 K, and relaxed it. r²SCAN at 500 eV (PAW, Γ point, dipole correction) then relaxed it for up to 12 steps, towards 0.12 eV/Å. Atoms tagged 0 stayed where the potentials put them, and those tagged 2 moved as one body. The undoped stacks' and crystalline oxides' values were calculated beforehand in the DFT code, with the same PAW files. A threshold shift is the vacuum step of a blank, which is the same stack with a layer of HfO₂, less this stack's.", "check_against_measurements": "This method missed its check: for six elements, differences between mean shifts were 0.32 V off, where 0.25 was allowed and predicting no change gives 0.44. That supports a large change's direction, and not its size. The other quantities are unchecked.", "limits": "There is no silicon channel, gate metal or fixed charge, and the layer was put at the interface by hand. The potentials have no explicit long-range electrostatics. PET-MAD's energies favour large dipoles more than r²SCAN's do, so it probably exaggerates differences between layers. The slab's free faces can set its gap. The melt's height is fixed by an assumed volume for each oxide, which the added thickness mostly repeats.", "note": "This is one small glass. Its step scatters from glass to glass by 0.6 to 1.2 V, depending on the layer, so only the mean of many is a prediction. A state's shares are as the DFT code divides it among the atoms, and another division would give other shares.", "zero_of_the_shifts": "The blank only adds HfO₂ to HfO₂, which should shift nothing, yet its vacuum step lies 0.26 ± 0.05 V from that of the stack with no layer, for an unknown cause. So the zero of these shifts is unsure by about that much, and those from the blank were mostly more negative than the measured ones.", "threshold_shift_of_all_cells_V": {"mean": -0.439, "standard_error": 0.071, "cells": 127, "mean_from_the_stack_with_no_layer": -0.179}, "r2SCAN": {"vacuum_step_hafnia_less_silica_eV": -0.609, "slab_gap_eV": 3.827, "highest_filled_state_shares": {"O": 0.94, "Si": 0.01, "Hf": 0.01, "B": 0.01, "La": 0.02}, "lowest_empty_state_shares": {"O": 0.46, "Si": 0.0, "Hf": 0.53, "B": 0.0, "La": 0.01}, "threshold_shift_V": 0.155, "largest_force_left_eV_per_angstrom": 0.106, "dopants": {"B": {"effective_coordination_number": 2.93, "oxygen_bond_angstrom": 1.371, "share_of_its_oxygens_on_Si": 0.17, "share_of_its_oxygens_on_Hf": 0.75}, "La": {"effective_coordination_number": 6.8, "oxygen_bond_angstrom": 2.544, "share_of_its_oxygens_on_Si": 0.53, "share_of_its_oxygens_on_Hf": 0.7}}, "Si_O_Si_bridges": 41, "oxygens_on_one_Si": 14, "O_O_bonds": 0}, "structure_from_the_learned_potentials": {"cell_angstrom": [10.5, 10.5, 29.0], "elements": "O O Si Si Si O O O Si O O Si O O Si O Si O Si Si O O O O O Si O Si O O O O Si O Si Si O O Si O O O O Si O O O O O O Si O O Si O O O O O O Si O Si O Si Si O O O Si Si O O O O O O O Hf O O Hf O Hf O Hf Hf O Hf O Hf Hf O O Hf O O O Hf O O O O O O Hf O O Hf O O Hf O O Hf O Hf O Hf O Hf Hf Hf O Hf O Hf O O O Hf O O O O O O O O O Hf O O Hf B B O O La La O B O O La O O O O O La O B O", "tags": "11100011100110011011101000011110000000100010011110101111001111101011100022111121112122111221121122212221122111211111211112212211121212112211111211111111111111111111", "positions_angstrom": [[5.132, 9.137, 10.95], [8.81, 1.412, 10.831], [0.574, 6.321, 10.884], [5.177, 0.056, 6.797], [10.236, 8.836, 7.183], [8.065, 0.122, 8.496], [4.705, 1.697, 12.094], [0.849, 1.094, 10.27], [9.399, 0.998, 15.437], [1.141, 4.42, 7.576], [4.697, 5.555, 5.616], [9.959, 4.278, 12.67], [8.297, 0.625, 16.683], [2.021, 5.082, 5.212], [1.091, 3.98, 6.01], [1.752, 6.419, 11.962], [4.397, 8.77, 12.392], [6.965, 6.523, 6.76], [7.881, 0.321, 10.075], [4.94, 4.892, 9.513], [1.049, 6.283, 9.344], [5.476, 10.496, 8.36], [10.127, 7.665, 10.979], [4.266, 1.364, 6.398], [8.49, 2.088, 6.767], [3.159, 6.142, 5.742], [2.283, 10.496, 5.426], [5.052, 10.412, 9.957], [10.136, 5.06, 11.246], [0.77, 7.841, 13.935], [5.717, 5.995, 10.44], [9.384, 10.019, 6.387], [2.674, 8.983, 5.94], [4.204, 9.258, 6.518], [2.622, 1.268, 6.41], [8.585, 3.684, 6.424], [8.774, 4.814, 7.604], [2.877, 6.382, 7.329], [2.296, 1.186, 9.566], [6.706, 0.15, 6.191], [2.934, 7.616, 5.058], [1.292, 8.655, 6.772], [10.421, 0.003, 12.412], [8.154, 0.487, 6.918], [1.854, 2.555, 5.832], [8.278, 9.314, 10.602], [3.321, 5.071, 9.359], [5.189, 9.383, 13.67], [5.117, 3.588, 10.47], [9.471, 7.399, 6.99], [3.902, 2.818, 11.302], [7.084, 4.106, 5.833], [8.347, 7.092, 9.116], [10.329, 1.331, 11.509], [6.387, 0.791, 10.441], [4.551, 7.166, 12.463], [10.009, 3.853, 5.577], [5.543, 4.683, 7.98], [2.862, 9.214, 12.55], [5.483, 4.819, 12.952], [9.247, 8.3, 9.765], [2.941, 3.479, 12.447], [1.493, 6.429, 13.588], [2.164, 1.002, 7.97], [5.799, 6.187, 12.109], [2.068, 5.464, 8.393], [2.891, 2.586, 10.032], [3.448, 0.14, 9.993], [7.233, 10.422, 13.061], [8.352, 6.4, 7.622], [6.032, 5.204, 6.506], [10.206, 9.215, 8.764], [9.383, 3.24, 22.297], [1.877, 10.1, 21.678], [2.094, 1.465, 20.07], [8.784, 4.916, 16.264], [7.722, 2.932, 17.884], [0.22, 6.033, 18.013], [3.319, 8.5, 22.127], [10.344, 3.235, 18.259], [10.026, 4.952, 20.324], [1.495, 10.036, 13.72], [9.961, 8.584, 23.942], [5.739, 3.543, 20.842], [1.907, 1.505, 23.603], [3.088, 1.464, 21.94], [8.844, 4.729, 18.227], [5.036, 5.542, 21.108], [4.462, 4.95, 14.892], [4.136, 3.282, 22.093], [8.694, 1.321, 22.092], [0.547, 10.295, 20.026], [9.938, 10.042, 14.937], [6.818, 4.656, 22.838], [5.952, 0.003, 20.979], [2.691, 10.325, 17.887], [9.774, 6.934, 22.056], [7.22, 7.647, 23.868], [5.945, 6.52, 22.917], [3.043, 3.184, 14.774], [9.888, 10.075, 21.802], [1.512, 3.456, 21.804], [1.988, 8.552, 23.757], [6.894, 2.04, 21.57], [7.574, 0.213, 19.71], [0.634, 6.826, 23.517], [1.731, 6.716, 21.818], [5.091, 7.104, 18.454], [6.444, 6.407, 19.665], [2.245, 5.047, 20.021], [1.9, 4.931, 23.826], [6.755, 2.079, 16.119], [2.158, 10.04, 15.578], [4.789, 9.93, 19.307], [8.766, 1.318, 18.57], [9.926, 1.594, 20.348], [8.727, 5.144, 22.058], [8.461, 4.368, 13.238], [1.162, 3.332, 19.746], [10.303, 0.025, 18.212], [0.748, 6.543, 19.929], [3.031, 5.077, 22.118], [0.519, 3.288, 23.498], [3.807, 4.73, 16.868], [8.39, 8.443, 22.463], [9.903, 1.323, 23.785], [3.706, 8.427, 18.549], [8.009, 6.623, 18.444], [4.757, 1.648, 20.39], [7.387, 10.237, 22.461], [3.904, 1.302, 18.581], [9.924, 5.114, 23.838], [2.116, 1.42, 13.423], [5.404, 8.292, 21.68], [7.477, 6.91, 21.378], [2.762, 8.075, 20.175], [3.949, 6.667, 23.178], [4.315, 10.424, 22.365], [2.726, 3.109, 18.197], [7.202, 6.766, 12.723], [7.59, 5.663, 14.755], [0.134, 1.958, 15.82], [7.395, 4.589, 20.052], [0.695, 10.173, 23.391], [3.861, 4.034, 18.014], [6.089, 10.4, 13.815], [0.442, 5.061, 13.773], [8.574, 7.396, 15.152], [8.756, 8.66, 13.183], [6.8, 2.455, 12.79], [8.337, 1.914, 14.612], [2.236, 9.562, 16.791], [2.098, 8.239, 17.179], [0.044, 8.381, 19.646], [1.157, 3.865, 16.089], [4.851, 3.925, 18.946], [5.224, 1.546, 17.266], [6.242, 3.708, 15.128], [10.375, 2.733, 12.336], [5.828, 6.272, 15.344], [9.822, 8.052, 17.007], [2.723, 5.988, 14.515], [2.715, 2.631, 13.56], [5.856, 0.942, 14.665]]}, "structure_after_r2SCAN": {"cell_angstrom": [10.5, 10.5, 29.0], "elements": "O O Si Si Si O O O Si O O Si O O Si O Si O Si Si O O O O O Si O Si O O O O Si O Si Si O O Si O O O O Si O O O O O O Si O O Si O O O O O O Si O Si O Si Si O O O Si Si O O O O O O O Hf O O Hf O Hf O Hf Hf O Hf O Hf Hf O O Hf O O O Hf O O O O O O Hf O O Hf O O Hf O O Hf O Hf O Hf O Hf Hf Hf O Hf O Hf O O O Hf O O O O O O O O O Hf O O Hf B B O O La La O B O O La O O O O O La O B O", "tags": "11100011100110011011101000011110000000100010011110101111001111101011100022111121112122111221121122212221122111211111211112212211121212112211111211111111111111111111", "positions_angstrom": [[5.087, 9.077, 10.892], [8.788, 1.372, 10.839], [0.567, 6.273, 10.86], [5.177, 0.056, 6.797], [10.236, 8.836, 7.183], [8.065, 0.122, 8.496], [4.64, 1.54, 11.922], [0.793, 0.993, 10.211], [9.416, 0.833, 15.276], [1.141, 4.42, 7.576], [4.697, 5.555, 5.616], [9.951, 4.182, 12.586], [8.326, 0.461, 16.522], [2.021, 5.082, 5.212], [1.091, 3.98, 6.01], [1.754, 6.312, 11.929], [4.322, 8.66, 12.302], [6.965, 6.523, 6.76], [7.88, 0.27, 10.07], [4.923, 4.844, 9.495], [1.042, 6.289, 9.323], [5.476, 10.496, 8.36], [10.137, 7.629, 10.974], [4.266, 1.364, 6.398], [8.49, 2.088, 6.767], [3.159, 6.142, 5.742], [2.283, 10.496, 5.426], [5.023, 10.403, 9.962], [10.113, 5.013, 11.187], [0.755, 7.683, 13.941], [5.734, 5.914, 10.411], [9.384, 10.019, 6.387], [2.674, 8.983, 5.94], [4.204, 9.258, 6.518], [2.622, 1.268, 6.41], [8.585, 3.684, 6.424], [8.774, 4.814, 7.604], [2.877, 6.382, 7.329], [2.253, 1.144, 9.559], [6.706, 0.15, 6.191], [2.934, 7.616, 5.058], [1.292, 8.655, 6.772], [10.388, -0.07, 12.376], [8.154, 0.487, 6.918], [1.854, 2.555, 5.832], [8.282, 9.27, 10.585], [3.309, 5.046, 9.353], [5.029, 9.316, 13.609], [5.073, 3.499, 10.394], [9.471, 7.399, 6.99], [3.861, 2.749, 11.242], [7.084, 4.106, 5.833], [8.351, 7.076, 9.116], [10.32, 1.254, 11.478], [6.396, 0.736, 10.438], [4.536, 7.064, 12.404], [10.009, 3.853, 5.577], [5.543, 4.683, 7.98], [2.766, 9.049, 12.405], [5.477, 4.694, 12.878], [9.267, 8.275, 9.756], [2.989, 3.394, 12.458], [1.482, 6.29, 13.551], [2.164, 1.002, 7.97], [5.786, 6.085, 12.072], [2.068, 5.464, 8.393], [2.779, 2.569, 10.034], [3.416, 0.108, 9.953], [7.145, 10.201, 12.978], [8.352, 6.4, 7.622], [6.032, 5.204, 6.506], [10.206, 9.215, 8.764], [9.455, 2.919, 22.1], [1.949, 9.78, 21.481], [2.181, 1.158, 19.888], [8.814, 4.689, 16.118], [7.739, 2.703, 17.742], [0.317, 5.7, 17.805], [3.392, 8.18, 21.929], [10.336, 2.916, 18.107], [10.093, 4.647, 20.127], [1.487, 9.916, 13.638], [10.034, 8.264, 23.744], [5.82, 3.217, 20.675], [1.98, 1.185, 23.406], [3.161, 1.144, 21.743], [8.873, 4.474, 18.077], [5.1, 5.225, 20.917], [4.454, 4.781, 14.83], [4.209, 2.962, 21.895], [8.766, 1.001, 21.895], [0.636, 9.984, 19.815], [9.955, 9.856, 14.834], [6.89, 4.336, 22.64], [6.031, -0.298, 20.796], [2.703, 10.052, 17.79], [9.846, 6.614, 21.858], [7.292, 7.327, 23.671], [6.017, 6.2, 22.719], [3.061, 2.988, 14.746], [9.96, 9.755, 21.604], [1.584, 3.136, 21.606], [2.061, 8.232, 23.559], [6.947, 1.737, 21.457], [7.694, 0.032, 19.582], [0.706, 6.506, 23.319], [1.803, 6.395, 21.621], [5.178, 6.828, 18.265], [6.49, 6.121, 19.507], [2.31, 4.718, 19.82], [1.972, 4.611, 23.629], [6.777, 1.91, 15.986], [2.198, 9.858, 15.466], [4.886, 9.647, 19.096], [8.878, 1.115, 18.388], [10.06, 1.309, 20.172], [8.799, 4.823, 21.86], [8.442, 4.222, 13.12], [1.198, 2.997, 19.571], [10.331, -0.279, 18.021], [0.841, 6.219, 19.724], [3.103, 4.756, 21.92], [0.592, 2.968, 23.3], [3.8, 4.536, 16.796], [8.462, 8.123, 22.266], [9.976, 1.003, 23.588], [3.799, 8.143, 18.346], [8.085, 6.36, 18.325], [4.844, 1.333, 20.218], [7.459, 9.917, 22.264], [3.97, 1.031, 18.417], [9.996, 4.794, 23.64], [2.149, 1.275, 13.312], [5.476, 7.971, 21.482], [7.551, 6.603, 21.193], [2.878, 7.741, 19.97], [4.021, 6.347, 22.981], [4.387, 10.104, 22.167], [2.73, 2.816, 18.01], [7.189, 6.644, 12.685], [7.57, 5.482, 14.663], [0.154, 1.788, 15.629], [7.451, 4.295, 19.87], [0.768, 9.853, 23.194], [3.854, 3.751, 17.887], [5.995, 10.274, 13.71], [0.413, 4.948, 13.707], [8.56, 7.201, 15.074], [8.722, 8.518, 13.133], [6.771, 2.31, 12.664], [8.341, 1.717, 14.435], [2.278, 9.324, 16.661], [2.163, 7.983, 16.992], [0.164, 8.068, 19.442], [1.156, 3.736, 15.996], [4.859, 3.564, 18.789], [5.268, 1.266, 17.086], [6.27, 3.563, 15.034], [10.448, 2.668, 12.26], [5.808, 6.108, 15.265], [9.931, 7.817, 16.817], [2.705, 5.814, 14.47], [2.744, 2.477, 13.514], [5.806, 0.885, 14.484]]}, "run_times": ["melt and quench of 2 cells with the learned potential PET-MAD, 64 runs (164 atoms): 2,577 to 6,967 s each on 4 vCPUs (AMD EPYC, Intel Xeon).", "r²SCAN relaxation, 128 runs (164 atoms): 108 to 1,309 s each on 16 vCPUs (AMD EPYC, Intel Xeon).", "HSE06 single point, 4 runs (164 atoms): 462 to 639 s each on 16 vCPUs (AMD EPYC)."]}